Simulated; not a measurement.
{"formula": "Zr3O", "space_group": "R-3c", "property": "electron–phonon coupling and superconductivity", "method": {"name": "Harmonic phonons and their coupling to the electrons by linear response in r²SCAN, without spin–orbit coupling, and then the isotropic Eliashberg equations, with an assumed μ* of 0.13, the conventional value (arXiv:cond-mat/9604124), which we take at the phonons' root mean square energy", "program": "dft", "known_error": "In our tests on 39 superconductors it gave 0.3 to 5.5 times the measured transition temperature, and typically 1.3 times, on 20 its λ was typically 1.5 times the value inferred from experiment, and a few metals that hardly superconduct, or don't, got transitions of up to 12 K."}, "notes": ["The mesh of phonons stands for a supercell 11 Å wide. The electrons' smearing of 0.4 eV, with which the phonons were calculated, can hide a weak charge-density wave. For the sums over the Fermi surface, the phonons and their coupling were interpolated onto a much denser mesh.", "A transition temperature of zero means that none was found down to 0.1 K."], "caution": "Some of these results are doubtful; see the notes after them.", "structure": {"cell": {"a": 5.656, "c": 15.583}, "sites": [["Zr", "18e", 0.3418, 0, 0.25], ["O", "6b", 0, 0, 0]], "relaxed_in": "r²SCAN", "starting_structure": "a measured one from the Crystallography Open Database"}, "values": {"electron_phonon_coupling_lambda": 0.22, "lambda_by_the_element_that_moves": {"Zr": 0.2, "O": 0.02}, "three_lowest_branches_share_of_lambda_percent": 24, "most_strongly_coupled_share_of_the_zone_that_gives_half_of_lambda_percent": 32, "superconducting_temperature_K": 0.0, "superconducting_temperature_at_other_mu_star_K": {"0.10": 0, "0.16": 0}, "superconducting_temperature_anisotropic_K": 0.0, "sommerfeld_coefficient_with_phonon_enhancement_mJ_per_K2_per_mol_of_formula_units": 3.7, "states_of_both_spins_at_fermi_level_per_eV_per_atom": 0.32, "plasma_energy_eV": 2.1, "root_mean_square_fermi_speed_1e6_m_per_s": 0.31, "coupling_weighted_logarithmic_mean_phonon_energy_meV": 18, "coupling_weighted_root_mean_square_phonon_energy_meV": 23, "lambda_times_mean_square_phonon_energy_meV2": 120, "phonon_energy_below_which_half_of_lambda_lies_meV": 19, "highest_phonon_energy_meV": 54}, "ground_state": {"method": "r²SCAN", "program": "dft", "energy_above_hull_meV_per_atom": 0, "magnetic_order": "none"}, "notes_on_the_results": {"notes": ["The density of states is averaged over much less than 0.1 eV, and a mean over that range differs from it.", "With an eighth of the points on the mesh for the Fermi surface, λ comes out within 1%. The full mesh's density of states is within 3% of the converged one. The phonons' own mesh wasn't refined."]}, "run_times": {"this_property": ["r²SCAN single point, 2 runs (8 atoms): 8 s (4×4×4 k-mesh) and 25 s (9×9×9 k-mesh) on 4 vCPUs (AMD EPYC).", "r²SCAN relaxation (8 atoms, 320 k-points, 2 steps): 7 s on 16 vCPUs (AMD EPYC).", "r²SCAN DFPT electron–phonon coupling with its ground state, Boltzmann resistivity and Eliashberg equations (8 atoms, 6×6×6 k-mesh, 2×2×2 q-mesh, 16×16×16 fine k- and q-mesh): 25 min on 60 vCPUs (Intel Xeon).", "Together these used 26 vCPU-hours."]}}